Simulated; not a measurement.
{"formula": "C4H12AgCsN2O8S4", "space_group": "C2/c", "property": "effective masses", "method": {"name": "r²SCAN+rVV10 without spin–orbit coupling or phonons, as the bare bands' conductivity masses, averaged over each edge's carriers at 300 K", "program": "The DFT code and BoltzTraP2 26.3.1", "known_error": "We have no test on bands as narrow as its holes', whose masses depend strongly on the functional, and whose real carriers often hop as small polarons, while in our tests the electrons' masses of 12 semiconductors were 8% off HSE06's."}, "notes": ["The layers lie in the bc plane.", "A carrier's mass is the harmonic mean over directions.", "The distance to the next band is the least at one k-point, among the states within 0.1 eV of the edge.", "A density-of-states mass gives the effective density of states at 300 K, and can lie under the conductivity mass where a band isn't parabolic.", "Values are capped at 50 mₑ. A heavier mass is only rough, and the interpolation's noise can make it far too light.", "Coordinates of k are in the reciprocal axes of the conventional cell.", "The remaining notes are on the crystal's structure and ground state.", "r²SCAN+rVV10 puts Cu's and Ag's filled d levels too high, so such a compound's gap is typically 0.6 to 1.1 eV too narrow, and can close."], "values": {"electron_mass_mₑ": 0.92, "electron_masses_by_direction_mₑ": {"along b": 0.78, "along c": 0.91, "normal to the bc plane": 1.1}, "electron_mass_within_layers_mₑ": 0.84, "electron_density_of_states_mass_mₑ": 0.88, "effective_density_of_conduction_states_at_300_K_per_cm3": 2.1e+19, "conduction_bottom_at": "Γ", "distance_to_the_next_conduction_band_eV": 0.18, "hole_mass_mₑ": 20, "hole_masses_by_direction_mₑ": {"along b": 8.0, "along a": 47, "normal to the ab plane": "over 50"}, "hole_mass_within_layers_mₑ": 15, "hole_density_of_states_mass_mₑ": 12, "effective_density_of_valence_states_at_300_K_per_cm3": 1.1e+21, "valence_top_at": "zone-boundary point k = (0.5, 0.5, 0)", "distance_to_the_next_valence_band_eV": 0.0}, "structure": {"cell": {"a": 19.081, "b": 5.397, "c": 16.144, "beta": 117.83}, "sites": [["Cs", "4e", 0, 0.1505, 0.25], ["Ag", "4a", 0, 0, 0], ["C", "8f", 0.1647, 0.42, 1.0009], ["C", "8f", 0.1783, 0.2385, 0.7579], ["O", "8f", 0.0284, 0.3428, 0.6669], ["O", "8f", 0.1229, 0.3454, 0.1679], ["O", "8f", 0.1284, 0.121, 0.4506], ["O", "8f", 0.2363, 0.206, 0.6097], ["N", "8f", 0.0908, 0.2671, 0.5671], ["H", "8f", 0.1066, 0.3673, 0.9454], ["H", "8f", 0.1646, 0.0412, 0.7515], ["H", "8f", 0.182, 0.2992, 0.0612], ["H", "8f", 0.1802, 0.3173, 0.821], ["H", "8f", 0.2092, 0.4213, 0.9765], ["H", "8f", 0.2342, 0.2705, 0.7569], ["S", "8f", 0.1015, 0.3947, 0.6628], ["S", "8f", 0.1597, 0.2735, 0.5342]], "relaxed_in": "r²SCAN+rVV10", "starting_structure": "a measured one from the Crystallography Open Database"}, "ground_state": {"method": "r²SCAN+rVV10", "program": "dft", "energy_above_hull_meV_per_atom": 248, "magnetic_order": "none"}, "notes_on_the_results": {"notes": ["Holes, whose edge lies at the zone-boundary point k = (0.5, 0.5, 0): 8.04 mₑ along b, 47.2 along a and 760 normal to the ab plane, with a harmonic mean of 20.4. Within the layers the mass runs from 8.04 mₑ along b to 180 along c, with a harmonic mean of 15.4, or 13.9 with the heavier counted as 50. Their density-of-states mass, with all bands and valleys, is 12.3 mₑ. At the edge's own wavevector, the next band lies 0.03 eV lower. Among the states within 0.1 eV of the edge, that vertical distance falls to zero."]}, "run_times": {"this_property": ["r²SCAN+rVV10 single point with band energies, 6 runs (64 atoms, 24 k-points): from 19 s (bands at 26 k-points) to 85 s (bands at 320 k-points) on 16 vCPUs, summing to 5.5 min.", "BoltzTraP2, band interpolation and Boltzmann transport (64 atoms, 6 bands, 367 irreducible k-points): 12 s on 4 vCPUs (AMD EPYC).", "Together these used 90 vCPU-minutes."]}}